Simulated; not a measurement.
{"title": "Diffusion of Ca through RhAl, by Rh vacancies", "series": ["Ca in intermetallic compounds, on a host atom's site", "Guests in RhAl, on the Rh site"], "method": "Plane-wave PAW DFT in our DFT code, in a neutral periodic cell of the ideal crystal, of fixed size, at 0 K, with no zero-point energy or spin–orbit coupling. The learned potential PET-OMat-S 1.0 proposed starting structures, and gives none of the values. r²SCAN relaxed them with quicker settings: a 2×2×2 k-mesh, a smearing of 0.2 eV, coarser grids, larger cores for a host's late metals, and plane waves that fade out around 390 eV. r²SCAN's energies are single points at those structures, on a 8×8×8 mesh (interpolated from a coarser one) with that cutoff at 450 eV and a search for lower electronic and magnetic states, and are extrapolated from a smearing of 0.1 eV to none. PBEsol, RPBE and optB86b-vdW gave single points on the coarse mesh, with spin only where r²SCAN has moments and with those structures stretched to each one's own lattice, and take r²SCAN's correction for the mesh.", "search": "The potential found 7 forms and tried 30 paths between them. r²SCAN then made 8 relaxations, screened the saddles that could matter by single points, and made 3 climbing-image elastic bands, from bent starts. No saddle's vibrations were calculated. The search allows one vacancy, within 5.4 Å of the guest, and at most one host atom on a wrong site, so it leaves out clusters of vacancies. This is diffusion through the perfect lattice, while in a real film grain boundaries are often much faster.", "definitions": "The migration barrier is the highest saddle of the lowest path found on which the guest can travel without end, over the defect's lowest form. The pair has to travel as a whole, so the vacancy must also get round the guest, or leave it and come back. A binding energy is positive where the two attract. The activation energies are the highest saddle over the lone guest on its site, with and without the cost of making the vacancy, and hold at low temperature while few guests are paired. But where a vacancy costs less than the binding energy, most guests on these sites are paired in equilibrium, so the one with equilibrium vacancies counts from the pair, and equals the migration barrier. Clusters aren't allowed for. A guest that prefers another sort of site has to pay that difference too. A removed host atom goes to a reservoir at either of two limits. Each is where the host meets that pure element (face-centred cubic Rh; face-centred cubic Al) or, if that comes first, where the other element's vacancies cost nothing. Each method has its own limits, which are named as in r²SCAN. These are outer bounds, which ignore antisites, the host's other compounds and any that the guest would form. A relaxation volume is by how much the defect would swell a free crystal, and directions are on the conventional cell's three axes.", "known_errors": "Against measurements, the main method's activation energies with equilibrium vacancies, taken at a pure element's chemical potential or midway between the two and not at these records' narrower limits, were 51% off on average (2.25 eV, and at worst 101% too high, for Mo in MoSi₂) for 10 cases in TiC, ZrC, NbC, NiAl, MoSi₂, TiSi₂, CoSi₂ and TiN, and 9 were too high. That misses our mark for the values. The other functionals erred alike. The cell's size and the search's limits explain a part. The rest, which wasn't tested, is probably that real samples are off stoichiometry, and diffuse by clusters of defects or along boundaries. So diffusion in a real film may be many decades faster. The barrier wasn't checked apart from the other terms. In tests, a final mesh 1.6 times as dense moved 9 barriers by 0.01 eV on average (0.4% of their size, and 0.03 eV at most), and 21 vacancies' formation energies by 0.03 eV on average (1.4% of their size, and 0.13 eV at most). Cells of twice the size moved 14 barriers by 0.09 eV on average (3.0% of their size, and 0.39 eV at most), and 12 vacancies' formation energies by 0.07 eV on average (2.3% of their size, and 0.29 eV at most). VASP in our DFT code's place moved 7 barriers by 0.01 eV on average (0.3% of their size, and 0.02 eV at most), and 4 vacancies' formation energies by 0.01 eV on average (0.3% of their size, and 0.02 eV at most). The search can miss a lower path or form. Of 53 routes that a test searched again, twice as hard and with other potentials, 4 ended with a saddle or a resting form over 0.1 eV lower, and 2 with one that much higher, by up to 23% of the barrier. Binding energies are less sure in proportion. The denser mesh moved 7 of them by 0.03 eV on average (9% of their size, and 0.06 eV at most), and the larger cells moved 10 by 0.04 eV (10%, and 0.14 eV at most).", "doubts": ["Some of these results are doubtful; see the notes after them."], "host": {"name": "RhAl", "structure": "CsCl type", "space_group": "Pm-3m (221)", "r²SCAN lattice constants, Å": [2.979, 2.979, 2.979], "r²SCAN bulk modulus, GPa": 213, "supercell": "108 sites, at least 12.64 Å from their images", "formation energy, eV per atom": {"r²SCAN": -1.16, "PBEsol": -1.09, "RPBE": -1.06, "optB86b-vdW": -1.07}, "r²SCAN mean Bader charges, e": {"Rh": -2.15, "Al": 2.15}, "r²SCAN chemical potentials, in eV from the pure elements'": {"Rh-rich (where Al vacancies cost nothing)": {"Rh": -0.2, "Al": -2.13}, "Al-rich (where Rh vacancies cost nothing)": {"Rh": -1.98, "Al": -0.34}}}, "values": {"migration barrier, eV": {"r²SCAN": 3.64, "PBEsol": 3.6, "RPBE": 3.22, "optB86b-vdW": 3.42}, "vacancy's formation energy, eV": {"against pure Rh": {"r²SCAN": 1.98, "PBEsol": 1.94, "RPBE": 1.82, "optB86b-vdW": 1.85}, "Rh-rich (where Al vacancies cost nothing)": {"r²SCAN": 1.78, "PBEsol": 1.94, "RPBE": 1.59, "optB86b-vdW": 1.73}, "Al-rich (where Rh vacancies cost nothing)": {"r²SCAN": 0.0, "PBEsol": 0.0, "RPBE": 0.0, "optB86b-vdW": 0.0}}, "activation energy with equilibrium vacancies, eV": {"Rh-rich (where Al vacancies cost nothing)": {"r²SCAN": 5.16, "PBEsol": 5.28, "RPBE": 4.56, "optB86b-vdW": 4.89}, "Al-rich (where Rh vacancies cost nothing)": {"r²SCAN": 3.64, "PBEsol": 3.6, "RPBE": 3.22, "optB86b-vdW": 3.42}}, "binding energy of the lowest pair, eV": {"r²SCAN": 0.27, "PBEsol": 0.26, "RPBE": 0.25, "optB86b-vdW": 0.25}, "activation energy at a fixed concentration of vacancies, eV": {"r²SCAN": 3.37, "PBEsol": 3.34, "RPBE": 2.97, "optB86b-vdW": 3.16}, "r²SCAN binding energy of a pair 5.16 Å apart, partly with the quicker settings, eV": 0.27, "the path's highest hop that moves the guest": {"in which": "the guest moves 2.66 Å", "its top over the lowest pair, eV": {"r²SCAN": 1.86, "PBEsol": 1.9, "RPBE": 1.73, "optB86b-vdW": 1.88}}, "directions": "That barrier is for travel in all three dimensions.", "agreement": "r²SCAN, PBEsol, RPBE and optB86b-vdW put the migration barrier from 3.22 to 3.64 eV, a spread of 12% of r²SCAN's value."}, "rates": {"about": "Each is log₁₀ of a rate in s⁻¹, as ν exp(−E/kT) with that functional's energy. ν is 4.3 THz, the frequency in a sine-shaped well of the limiting hop's r²SCAN height, length and mass. That leaves out the entropy and the number of equivalent hops, which can add two or more decades, and an error of 0.1 eV is 0.75 decades at 400 °C.", "one pair's passages over the highest saddle": {"100 °C": {"r²SCAN": -36.6, "PBEsol": -36.0, "RPBE": -30.8, "optB86b-vdW": -33.5}, "400 °C": {"r²SCAN": -14.6, "PBEsol": -14.3, "RPBE": -11.5, "optB86b-vdW": -12.9}, "800 °C": {"r²SCAN": -4.5, "PBEsol": -4.3, "RPBE": -2.5, "optB86b-vdW": -3.4}}}, "the lowest form, in r²SCAN": {"form": "The guest is on a site of Rh, 0.03 Å from its centre. Empty site: Rh (4.2 Å from the guest).", "guest's nearest atoms' distances, Å": {"Al": [2.73, 2.73, 2.73, 2.73, 2.74, 2.75, 2.76, 2.76], "Rh": [2.96, 2.97, 2.97, 2.97, 3.0, 3.01]}, "guest's Bader charge, e": 1.08, "guest's Bader volume, Å³": 10.8, "guest's moment, μB": 0.0, "relaxation volume, Å³": 8.7, "atoms around the guest (x y z from it, Å)": "Al 1.56 1.58 -1.60; Al -1.60 1.58 1.56; Al -1.60 -1.58 1.55; Al 1.56 -1.58 -1.60; Al 1.65 -1.44 1.65; Al 1.65 1.44 1.65; Al -1.60 1.57 -1.60; Al -1.60 -1.57 -1.60; Rh -0.07 0.00 2.96; Rh -0.03 2.97 -0.03; Rh -0.03 -2.97 -0.03; Rh 2.97 0.00 -0.06; Rh -0.03 0.00 -3.00; Rh -3.01 0.00 -0.03"}, "the highest saddle, in r²SCAN": {"on a hop in which": "an atom of Rh moves 3.03 Å", "that atom's nearest atoms' distances, Å": {"Al": [2.33, 2.33, 2.34, 2.35]}, "guest's nearest atoms' distances, Å": {"Al": [2.71, 2.72, 2.73, 2.73, 2.79, 2.79, 2.81, 2.82], "Rh": [2.94, 2.99, 3.0, 3.01, 3.08, 3.15]}, "guest's Bader charge, e": 1.1, "guest's Bader volume, Å³": 11.2, "guest's moment, μB": 0.0, "relaxation volume, Å³": 16.7, "atoms around the guest (x y z from it, Å)": "Al 1.60 -1.80 1.24; Al 1.61 1.79 1.26; Al -1.68 1.63 1.40; Al -1.68 -1.64 1.40; Al 1.52 1.56 -1.75; Al 1.52 -1.56 -1.75; Al -1.59 1.54 -1.74; Al -1.59 -1.54 -1.74; Rh 2.93 0.00 -0.17; Rh -2.98 0.00 -0.16; Rh -0.06 3.00 -0.20; Rh -0.06 -3.00 -0.20; Rh 1.44 -0.02 2.73; Rh -0.04 0.00 -3.15"}, "path": {"about": "Energies here are r²SCAN's with the quicker settings, over form A, which is the lowest with the final ones. These hops can be repeated without end, and each round advances the guest by 1.72 Å along [1 -1 -1] on average.", "forms": {"A": {"energy, eV": 0.0, "form": "The guest is on a site of Rh, 0.03 Å from its centre. Empty site: Rh (4.2 Å from the guest)."}, "B": {"energy, eV": 0.84, "form": "The guest is on a site of Rh, 0.16 Å from its centre. Empty site: Rh (2.8 Å from the guest)."}}, "hops": [{"from": "A", "to": "B", "in which": "an atom of Rh moves 3.03 Å", "top, eV": 3.58}, {"from": "B", "to": "B", "in which": "the guest moves 2.66 Å", "top, eV": 1.85}, {"from": "B", "to": "A", "in which": "an atom of Rh moves 3.03 Å", "top, eV": 3.58}]}, "notes_on_the_results": {"doubts": ["In r²SCAN the guest and a vacancy on the Rh sites still attract by 0.27 eV when 5.16 Å apart. If that comes from the cell's size, that site's solution, binding and activation energies are off by up to as much.", "A host atom's hop limits the path, and atoms can take wrong sites well under its top. Cycles with two host atoms on wrong sites weren't tried, so the barrier is an upper bound."]}, "run_times": ["r²SCAN relaxation of the perfect supercell, in our DFT code (108 atoms): 87 s on 16 vCPUs (AMD EPYC).", "r²SCAN single points at the full cutoff, on the fine mesh with a search for lower electronic states, and on the coarse mesh, in our DFT code, 6 runs (107 to 108 atoms): 42 to 54 s each on one H100.", "single points in PBEsol, RPBE, optB86b-vdW, in our DFT code, 4 runs (107 to 108 atoms): 11 to 19 s each on one H100.", "relaxations of a reference crystal or molecule in each functional, in our DFT code, 8 runs (1 to 4 atoms): 5 to 19 s each on 8 vCPUs (AMD EPYC, Intel Xeon 6975P-C).", "a search for forms and paths with the learned potential PET-OMat-S 1.0, which only proposes structures (107 atoms): 385 s on 8 vCPUs (AMD EPYC).", "a stretch of the search for the lowest path, which is many r²SCAN relaxations and elastic bands, in our DFT code (107 atoms): 51 s on one H100.", "a search for single sites' forms with the learned potential PET-OMat-S 1.0, which only proposes structures, 2 runs (107 to 108 atoms): 33 to 233 s each on 4 vCPUs (AMD EPYC).", "r²SCAN relaxations of one site, in our DFT code, 2 runs (107 to 108 atoms): 32 to 60 s each on 8 vCPUs (AMD EPYC, AMD EPYC 9755)."]}